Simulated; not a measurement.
{"formula": "SeS", "space_group": "C2", "property": "large polarons", "method": {"name": "r²SCAN+rVV10, by Fröhlich's model and Feynman's solution of it, from the band masses, the Born charges and the vibrations at Γ, with the response to a field in r²SCAN", "program": "dft", "known_error": "In our tests on six simple semiconductors and halides, the electrons' coupling lay within 20% of the value that follows from measurements in five (listed by Devreese, arXiv:cond-mat/0004497) and was half of it in CuCl (whose measured phonon we took from memory), and holes, edges of d or f bands and compounds of Pb, Bi or Po weren't tested."}, "notes": ["Spin–orbit coupling is left out. Where an edge is made of the levels of Se, other than s levels, it can change that carrier's mass severalfold, and the other values change with the mass.", "Masses are in electron masses, at the polar phonons' energy from each band edge, and α is the Fröhlich coupling. The model leaves out short-range forces, which can trap a carrier whatever its α.", "Here k is in the reciprocal vectors of the cell that is given.", "The remaining notes are on the crystal's structure and ground state.", "The gap in r²SCAN+rVV10 is typically 20 to 30% too narrow, by our tests."], "structure": {"cell": {"a": 5.407, "b": 8.288, "c": 4.858, "beta": 94.71}, "sites": [["Se", "4c", 0.1917, 0, 0.4232], ["S", "4c", 0.171, 0.7974, 0.0883]], "relaxed_in": "r²SCAN+rVV10", "starting_structure": "a calculated one from the Alexandria database"}, "values": {"electron_frohlich_coupling": null, "electron_polaron_binding_meV": null, "electron_polaron_mass_m_e": null, "hole_frohlich_coupling": 0.11, "hole_polaron_binding_meV": 2.3, "hole_polaron_mass_m_e": 0.94, "mean_longitudinal_polar_phonon_meV": 21}, "ground_state": {"method": "r²SCAN+rVV10", "program": "dft", "energy_above_hull_meV_per_atom": 46, "magnetic_order": "none"}, "notes_on_the_results": {"notes": ["ε∞ is 6.64 and ε₀ is 6.80, and 1/ε∞ − 1/ε₀, as a mean over directions, is 0.00351. The longitudinal polar modes that screen most lie between 8 and 67 meV. One mean stands for them only roughly.", "Electrons, at a point near k = (0.11, 0, 0): the conductivity mass is 0.70, and α uses ⟨√m⟩² = 0.89. Summed over the polar modes, α is 0.08, and with a mean phonon of 21 meV the length √(ħ/2mω) is 14.3 Å. The polaron is bound by 1.7 meV, and its mass is 0.72. With the band's anisotropy, the coupling is taken to add to the polaron's mass as α = 0.12 would in a round band. By direction and band, the masses run from about 0.35 to 5.3 or more, so one mass stands for them only roughly. None of these numbers for the electrons counts as a value, since in r²SCAN+rVV10 another valley at the zone-boundary point k = (0.5, 0.5, 0), or a flat stretch of the band, lies within 0.05 eV of their edge, and the model leaves that out.", "Holes, at a point near k = (0.45, 0, 0.01): the conductivity mass is 0.93, and α uses ⟨√m⟩² = 1.1. Summed over the polar modes, α is 0.11, and with a mean phonon of 21 meV the length √(ħ/2mω) is 13.0 Å. The polaron is bound by 2.3 meV, and its mass is 0.94. By direction and band, the masses run from about 0.44 to 2.1 or more, so one mass stands for them only roughly."]}, "run_times": {"this_property": ["r²SCAN+rVV10 finite-difference Γ-point phonons with their ground state (4 atoms, 150 k-points): 40 s on 16 vCPUs (AMD EPYC).", "r²SCAN DFPT permittivity and Born charges with their ground state (4 atoms, 150 k-points, further k-points of its own for the field's response): 18 s on 16 vCPUs (AMD EPYC).", "r²SCAN+rVV10 single point with band energies, 6 runs (4 atoms, 96 k-points): from 6 s (bands at 15 k-points) to 19 s (bands at 197 k-points) on 4 vCPUs (AMD EPYC), summing to 69 s.", "Together these used 20 vCPU-minutes."]}}